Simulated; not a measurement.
{"formula": "Ti2Ag", "space_group": "I4/mmm", "property": "core-level binding energy in X-ray photoemission", "of": {"line": "Ag 3d5/2"}, "method": {"name": "HSE06 without the valence electrons' spin–orbit coupling, with a core electron lifted to the Fermi level on one atom in a supercell of 27 atoms, and the valence electrons relaxed (ΔSCF)", "program": "dft", "known_error": "In our tests without moments, this calculation in HSE06 put 15 measured lines of elements past Ti too low by 0.4 to 2.8 eV, so only differences between one element's crystals should be set against measurements."}, "notes": ["The energies are the calculation's own, with no measured line to set their scale. In the supercell, the DFT code's search for a lower state of the electrons was off. Satellites, vibrations and surfaces are left out."], "values": {"binding_energy_from_the_fermi_level_eV": 366.65, "counted_from": "the Fermi level"}, "structure": {"cell": {"a": 2.936, "c": 11.888}, "sites": [["Ti", "4e", 0, 0, 0.3284], ["Ag", "2a", 0, 0, 0]], "relaxed_in": "r²SCAN", "starting_structure": "a calculated one from the Materials Project"}, "ground_state": {"method": "r²SCAN", "program": "dft", "energy_above_hull_meV_per_atom": 0, "magnetic_order": "none"}, "notes_on_the_results": {"notes": ["The same calculation in plain r²SCAN gives 368.95 eV. Part of that difference is the core's own, and alike in all of the element's crystals."]}, "run_times": {"this_property": ["HSE06 single point (3 atoms, 675 k-points): 70 s on 16 vCPUs (AMD EPYC).", "HSE06 ΔSCF core-level binding energy from a ground state and a spin-polarised core-hole run (27 atoms, 75 k-points): 68 min on 16 vCPUs (Intel Xeon).", "r²SCAN single point (3 atoms, 675 k-points): 2 s on 4 vCPUs (AMD EPYC).", "r²SCAN ΔSCF core-level binding energy from a ground state and a spin-polarised core-hole run (27 atoms, 75 k-points): 41 s on 16 vCPUs (Intel Xeon).", "Together these used 19 vCPU-hours."]}}